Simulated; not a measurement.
{"formula": "TlIn2CrCl6", "space_group": "P2_1/c", "property": "relaxed structure and formation energy", "method": {"name": "r²SCAN+U+rVV10 (U = 1 eV on Cr)", "program": "our DFT code", "known_error": "On oxides and halides with a U in our tests, it missed measured formation enthalpies by 0.03 eV per atom and volumes by 2% on average. Its competing phases and elements may have used any of our builds. Put on one zero, their energies agreed within 0.13 meV per atom in nine of ten, but about one magnetic run in fifty ended in another state."}, "notes": ["A learned potential took the relaxation's first steps, and DFT finished it. No distortion of lower symmetry was looked for, except any that an order of spins or orbitals brings, so the crystal may be unstable against one.", "The values with spin–orbit coupling rest on a further run, with no atom moved and the spins started along c. All the others leave it out. In our tests on six compounds, our DFT code and VASP differed by 0.01 eV per atom on average in the coupling's effect on the formation energy.", "The hull is built from a list of measured and predicted phases of these elements, in the same method. Most of those were relaxed by a learned potential and then loosely by DFT, which in a few left the potential's cell as it was.", "The energies of the metals with a U, and of O₂, F₂ and Cl₂, each have a shift that is fitted to measured formation enthalpies.", "A label such as Cl1 counts that element's sites, in the structure's order.", "The formation energy is relative to hcp Tl, fcc In, Cr's fitted energy and Cl₂'s fitted energy.", "Our list of phases has no other structure of this formula, so none was compared.", "In our tests on five chlorides and bromides, the gap in r²SCAN with a U was up to 1.5 eV too narrow.", "r²SCAN+U+rVV10 can choose the wrong magnetic order, or give one to a crystal that really has none."], "values": {"formation_energy_eV_per_atom": -1.175, "energy_above_hull_meV_per_atom": 41, "band_gap_eV": 1.32, "gap_is_direct": false, "least_direct_gap_eV": 1.49, "density_g_per_cm3": 4.34, "volume_Å3_per_atom": 26.72, "magnetic_order": "ferromagnetic", "kind_of_order_is_decided_in_this_method": true, "net_moment_μB_per_formula_unit": 3.0, "formation_energy_with_spin_orbit_eV_per_atom": -1.154, "band_gap_with_spin_orbit_eV": 1.3, "dimensions_of_bonding": 3, "is_polar": false, "nearest_neighbours_Å": {"Cr–Cl": 2.36, "In–Cl": 2.96, "Tl–Cl": 3.11}, "neighbours": {"Tl": "6 Cl (2 at 3.11, 2 at 3.26 and 2 at 3.32 Å) and 2 In at 3.58 Å", "In": "7 Cl at 2.96 to 3.56 Å and 1 Tl at 3.58 Å [2 more Cl at 4.10 Å]", "Cr": "6 Cl (4 at 2.36 and 2 at 2.37 Å) [CrCl₆ octahedron]", "Cl1": "1 Cr at 2.37 Å, 2 In at 2.96 and 3.13 Å and 1 Tl at 3.26 Å", "Cl2": "1 Cr at 2.36 Å, 2 In at 3.01 and 3.28 Å and 1 Tl at 3.32 Å", "Cl3": "1 Cr at 2.36 Å, 2 In at 3.00 and 3.15 Å and 1 Tl at 3.11 Å"}, "lowest_mixture_of_other_formulas": [{"formula": "In7Cl9", "space_group": "Pa-3", "share_of_atoms": 0.4, "formation_energy_eV_per_atom": -1.074, "structure_is_from": "the Materials Project"}, {"formula": "Tl3InCl6", "space_group": "P4_2/m", "share_of_atoms": 0.25, "formation_energy_eV_per_atom": -1.291, "structure_is_by_analogy": true}, {"formula": "CrCl2", "space_group": "Pnnm", "share_of_atoms": 0.225, "formation_energy_eV_per_atom": -1.346, "structure_is_from": "the Materials Project"}, {"formula": "TlCrCl3", "space_group": "Pnma", "share_of_atoms": 0.125, "formation_energy_eV_per_atom": -1.292, "structure_is_by_analogy": true}], "energy_above_that_mixture_meV_per_atom": 41}, "structure": {"cell": {"a": 6.517, "b": 8.421, "c": 11.019, "beta": 117.91}, "sites": [["Tl", "2a", 0, 0, 0], ["In", "4e", 0.1956, 0.0715, 0.7505], ["Cr", "2d", 0.5, 0, 0.5], ["Cl", "4e", 0.1724, 0.1417, 0.4816], ["Cl", "4e", 0.2708, 0.7292, 0.9074], ["Cl", "4e", 0.4201, 0.0901, 0.2796]], "relaxed_in": "r²SCAN+U+rVV10 (U = 1 eV on Cr)", "before_relaxation": {"source": "a calculated one from the Alexandria database", "space_group": "P2_1/c", "cell": {"a": 6.857, "b": 8.238, "c": 12.059, "beta": 120.34}, "sites": [["Tl", "2a", 0, 0, 0], ["In", "4e", 0.1985, 0.0656, 0.7341], ["Cr", "2d", 0.5, 0, 0.5], ["Cl", "4e", 0.1867, 0.1492, 0.4793], ["Cl", "4e", 0.2739, 0.7379, 0.925], ["Cl", "4e", 0.3967, 0.0698, 0.2865]]}}, "notes_on_the_results": {"notes": ["Through its 6 Cl, Tl shares faces with 2 In, edges with 2 In, and corners with 4 In and 6 Cr. Through its 7 Cl, In shares a face with 1 Tl, edges with 1 Tl, 3 In and 3 Cr, and corners with 2 Tl, 4 In and 1 Cr. Through its 6 Cl, Cr shares edges with 6 In, and corners with 6 Tl and 2 In.", "Occupations of the d shells' natural orbitals, out of 1 for each spin, with U = 1 eV on Cr: Cr, majority 0.99 × 2, 0.98, 0.39, 0.36 and minority 0.26, 0.25, 0.08 × 3.", "The band gap is indirect, from a point near k = (0.07, 0.04, 0.23) to the zone-boundary point k = (0.5, 0, 0). Both edges of the gap belong to the majority spin. The least direct gap within one spin lies at the zone-boundary point k = (0.5, 0, 0). Here k is in the reciprocal axes of the conventional cell."]}, "run_times": {"relaxation_and_ground_state": ["The learned potential PET-OMat, first guess at the structure, which DFT may not use (20 atoms): 14 s on 4 vCPUs (AMD EPYC).", "Our DFT code, r²SCAN+U+rVV10 single point, 18 runs (spin-polarised): from 6 s (20 atoms, 16 k-points, light settings) to 40 s (40 atoms, 20 k-points, light settings) on 16 vCPUs, summing to 4.8 min.", "Our DFT code, r²SCAN+U+rVV10 single point, 2 runs (20 atoms, 12 k-points, light settings): 23 s (spin-polarised) and 24 s on 4 vCPUs (Intel Xeon).", "Our DFT code, r²SCAN+U+rVV10 relaxation, 6 runs (spin-polarised): from 16 s (20 atoms, 24 k-points, 2 steps) to 6.8 min (80 atoms, 32 k-points, 2 steps) on 16 vCPUs (Intel Xeon), summing to 11 min.", "Our DFT code, r²SCAN+U+rVV10 single point with band energies, 4 runs (20 atoms, spin-polarised): from 23 s (12 k-points, bands at 18 k-points) to 79 s (128 k-points, bands at 57 k-points) on 16 vCPUs (Intel Xeon), summing to 3.8 min.", "Our DFT code, r²SCAN+U+rVV10+SOC single point with band energies (20 atoms, 12 k-points, bands at 18 k-points): 50 s on 16 vCPUs (Intel Xeon).", "Together these used 5.4 vCPU-hours."]}}